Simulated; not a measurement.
{"formula": "Sc5CoNi4", "space_group": "P4/mmm", "property": "altermagnetism and spin splitting", "method": {"name": "r²SCAN", "program": "dft", "known_error": "Its classing of a given order agreed with a second analysis for all 137 antiferromagnets in our tests, so it is as sure as the calculated order and structure."}, "notes": ["The remaining notes are on the crystal's structure and ground state.", "r²SCAN puts the magnetic metals Cr, Fe and Co too low in energy beside many of their compounds, so one that has been made can seem unstable, most of all where that element is among its competing phases.", "r²SCAN can give a metal moments that are too large, or that the real one lacks, and can choose the wrong order."], "values": {"is_altermagnet": false, "largest_spin_moment_within_a_sphere_μB": 1.28}, "structure": {"cell": {"a": 3.153, "c": 15.677}, "sites": [["Sc", "1a", 0, 0, 0], ["Sc", "2g", 0, 0, 0.2002], ["Sc", "2g", 0, 0, 0.4012], ["Co", "1d", 0.5, 0.5, 0.5], ["Ni", "2h", 0.5, 0.5, 0.1006], ["Ni", "2h", 0.5, 0.5, 0.2991]], "relaxed_in": "r²SCAN", "starting_structure": "a calculated one from the Alexandria database"}, "ground_state": {"method": "r²SCAN", "program": "dft", "energy_above_hull_meV_per_atom": 5, "magnetic_order": "antiferromagnetic"}, "notes_on_the_results": {"notes": ["In the calculated order, spins are parallel out to 14.10 Å, and opposed in all of the Co–Co pairs at 15.68 Å and in none at 15.77 Å. The real crystal's pattern can be another.", "It isn't an altermagnet, since a translation takes one spin's atoms to the other's, which makes the two spins' bands the same at every k-point. None of the orders that were searched is one."]}}